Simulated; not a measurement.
{"material": "amorphous SiO₂/largely crystalline HfO₂ with an oxide layer of 75% Ta and 25% Sc", "family": "dipole layers between amorphous silica and largely crystalline hafnia", "design": {"dopant": "Sc", "codopant": "Ta", "share": 75}, "added_cations_1e14_per_cm2": {"Sc": 1.81, "Ta": 5.44}, "method": "Learned potentials made this structure. NEP89 quenched the two films, and PET-MAD relaxed them, and then, with every mass set to 25 u, melted the middle of the stack at 5000 K, held it at 3200 K for 4.5 ps, cooled it to 1400 K in 9 ps and then to 100 K, and relaxed it. r²SCAN at 500 eV (PAW, Γ point, dipole correction) then relaxed it for up to 12 steps, towards 0.12 eV/Å. Atoms tagged 0 stayed where the potentials put them, and those tagged 2 moved as one body. The undoped stacks' and crystalline oxides' values were calculated beforehand in the DFT code, with the same PAW files. A threshold shift is the vacuum step of a blank, which is the same stack with a layer of HfO₂, less this stack's.", "check_against_measurements": "This method missed its check: for six elements, differences between mean shifts were 0.32 V off, where 0.25 was allowed and predicting no change gives 0.44. That supports a large change's direction, and not its size. The other quantities are unchecked. Measured with Sc alone, in other stacks: −0.05 V for a whole film of its oxide, with fixed charge taken out (Adachi et al., ECS Transactions 11(4), 157, 2007).", "limits": "There is no silicon channel, gate metal or fixed charge, and the layer was put at the interface by hand. The potentials have no explicit long-range electrostatics. PET-MAD's energies favour large dipoles more than r²SCAN's do, so it probably exaggerates differences between layers. The slab's free faces can set its gap. The melt's height is fixed by an assumed volume for each oxide, which the added thickness mostly repeats.", "note": "This is one small glass. Its step scatters from glass to glass by 0.6 to 1.2 V, depending on the layer, so only the mean of many is a prediction. A state's shares are as the DFT code divides it among the atoms, and another division would give other shares.", "zero_of_the_shifts": "The blank only adds HfO₂ to HfO₂, which should shift nothing, yet its vacuum step lies 0.26 ± 0.05 V from that of the stack with no layer, for an unknown cause. So the zero of these shifts is unsure by about that much, and those from the blank were mostly more negative than the measured ones. This layer's mean shift is negative from the blank and positive from the stack with no layer, so the calculation doesn't show which way it moves a threshold.", "threshold_shift_of_all_cells_V": {"mean": -0.075, "standard_error": 0.071, "cells": 124, "mean_from_the_stack_with_no_layer": 0.193}, "r2SCAN": {"vacuum_step_hafnia_less_silica_eV": -0.942, "slab_gap_eV": 3.773, "highest_filled_state_shares": {"O": 0.95, "Si": 0.0, "Hf": 0.05, "Ta": 0.01, "Sc": 0.0}, "lowest_empty_state_shares": {"O": 0.34, "Si": 0.0, "Hf": 0.12, "Ta": 0.53, "Sc": 0.01}, "threshold_shift_V": -0.617, "largest_force_left_eV_per_angstrom": 0.115, "dopants": {"Sc": {"effective_coordination_number": 4.07, "oxygen_bond_angstrom": 2.021, "share_of_its_oxygens_on_Si": 0.38, "share_of_its_oxygens_on_Hf": 0.5}, "Ta": {"effective_coordination_number": 4.9, "oxygen_bond_angstrom": 1.93, "share_of_its_oxygens_on_Si": 0.12, "share_of_its_oxygens_on_Hf": 0.76}}, "Si_O_Si_bridges": 44, "oxygens_on_one_Si": 8, "O_O_bonds": 0}, "structure_from_the_learned_potentials": {"cell_angstrom": [10.5, 10.5, 30.0], "elements": "O O Si O O O O Si Si O O Si O O O Si O O Si Si Si O O Si O O O Si O O Si Si O O O O O Si Si O O O Si Si O O Si O O Si O O O O O O O O O Si O Si Si O O O O Si Si O O Si O Hf O Hf O Hf Hf O O Hf Hf O O O O Hf O O O O O O O Hf O Hf O Hf O Hf O O Hf O O Hf O O O Hf O Hf O O O O O Hf O O O Hf O O O O Hf Hf O Hf Hf Hf O O O Hf O O O O O Hf O O O O O Ta Ta O Sc Ta O O Ta Ta O O O O O O O O Ta O O Sc", "tags": "01110100010100111001001000001100110001001010111011101010000110101111011111221112112122221122211211111212211122222222111112111212122112122221122211111111111111111111111111", "positions_angstrom": [[2.293, 9.936, 7.468], [7.548, 0.67, 10.457], [5.971, 5.898, 12.62], [2.91, 5.631, 10.821], [10.026, 10.475, 7.674], [9.323, 7.069, 13.31], [7.614, 9.796, 6.365], [3.198, 8.731, 6.874], [0.568, 2.601, 8.941], [4.351, 9.112, 12.71], [9.346, 1.275, 5.577], [4.45, 8.958, 11.112], [1.461, 1.271, 8.949], [9.196, 4.045, 5.708], [4.992, 2.91, 13.13], [6.381, 6.618, 10.02], [9.89, 10.003, 15.406], [6.15, 9.936, 8.52], [1.002, 10.329, 8.368], [8.083, 3.576, 13.016], [3.392, 6.002, 7.75], [3.493, 7.612, 8.027], [6.957, 4.739, 13.177], [0.441, 7.893, 6.074], [5.853, 1.203, 6.559], [0.282, 7.858, 7.715], [1.754, 5.787, 7.817], [6.083, 5.442, 7.016], [6.837, 7.289, 12.785], [4.867, 10.485, 10.596], [0.398, 6.431, 8.526], [9.341, 2.633, 6.497], [7.946, 6.715, 10.584], [3.54, 3.096, 10.956], [2.081, 8.043, 5.802], [0.166, 2.857, 7.399], [4.703, 9.292, 6.392], [2.956, 4.249, 9.996], [6.062, 10.117, 6.904], [10.09, 9.16, 5.492], [2.683, 4.164, 13.21], [6.029, 2.026, 9.019], [2.942, 5.724, 13.545], [9.2, 10.286, 6.268], [0.558, 9.599, 9.822], [1.441, 3.798, 9.585], [10.311, 9.739, 11.265], [9.614, 5.577, 7.93], [9.843, 0.762, 11.596], [3.455, 2.837, 12.576], [9.646, 2.396, 9.654], [6.267, 6.156, 8.459], [4.568, 6.082, 13.429], [4.55, 5.86, 6.549], [2.976, 8.287, 10.702], [10.116, 6.56, 5.562], [7.469, 5.895, 6.242], [5.995, 3.833, 7.02], [8.076, 2.392, 7.477], [6.114, 0.541, 9.704], [5.569, 7.992, 10.383], [9.087, 5.544, 6.353], [8.779, 1.676, 10.794], [3.85, 4.76, 8.72], [0.756, 9.261, 12.489], [1.941, 6.787, 12.717], [5.708, 5.538, 11.056], [2.079, 6.985, 11.062], [6.465, 2.39, 7.502], [8.195, 2.971, 11.561], [0.719, 6.772, 10.109], [8.308, 7.468, 12.034], [2.614, 4.522, 17.172], [7.897, 1.062, 20.466], [4.716, 0.553, 22.498], [8.208, 1.815, 24.077], [10.244, 4.553, 16.294], [1.229, 5.672, 20.444], [0.326, 8.688, 14.326], [6.454, 2.966, 24.506], [4.464, 9.028, 15.776], [2.429, 8.717, 18.934], [9.954, 4.4, 22.975], [0.349, 8.092, 18.2], [4.716, 5.803, 22.492], [9.961, 0.524, 24.451], [1.205, 0.558, 22.494], [4.71, 7.062, 24.074], [10.029, 7.014, 20.607], [5.264, 4.104, 15.626], [9.964, 8.216, 24.504], [8.212, 8.531, 22.691], [4.713, 8.53, 22.686], [1.085, 2.608, 18.938], [6.08, 2.035, 20.718], [4.709, 1.815, 24.077], [9.745, 1.651, 16.976], [2.921, 2.764, 17.913], [6.51, 4.724, 20.81], [4.828, 3.637, 20.375], [2.893, 1.422, 13.053], [1.206, 1.815, 24.076], [8.187, 4.847, 18.438], [1.205, 3.282, 22.684], [1.208, 7.066, 24.071], [2.872, 9.988, 20.684], [5.612, 6.416, 17.244], [9.868, 3.57, 18.23], [6.465, 0.524, 24.449], [4.708, 3.277, 22.682], [2.958, 5.773, 24.436], [9.961, 9.652, 22.978], [8.204, 5.808, 22.494], [2.957, 4.396, 22.972], [8.206, 3.281, 22.686], [1.2, 5.806, 22.491], [2.659, 6.135, 15.079], [3.532, 1.981, 19.849], [2.336, 7.242, 20.143], [6.417, 4.683, 17.251], [2.937, 4.477, 20.816], [2.958, 8.213, 24.502], [1.856, 9.769, 15.206], [4.821, 0.343, 20.234], [10.368, 9.676, 20.729], [6.459, 5.773, 24.45], [6.215, 0.678, 18.543], [6.458, 8.214, 24.508], [1.401, 6.019, 16.904], [6.464, 9.648, 22.98], [8.216, 0.557, 22.495], [1.04, 0.964, 20.362], [8.283, 5.73, 20.321], [6.457, 4.4, 22.976], [6.537, 9.957, 20.892], [9.956, 2.967, 24.504], [2.958, 0.524, 24.444], [8.21, 7.063, 24.078], [2.957, 2.964, 24.502], [7.92, 7.499, 19.391], [9.889, 4.493, 20.767], [1.211, 8.532, 22.68], [9.955, 5.774, 24.446], [2.962, 9.648, 22.977], [0.134, 6.995, 15.487], [4.925, 3.809, 18.426], [0.518, 5.301, 18.582], [8.647, 10.252, 18.854], [5.115, 0.882, 14.978], [5.885, 2.58, 14.768], [0.782, 0.449, 16.503], [9.832, 1.67, 20.779], [3.594, 10.329, 14.023], [9.365, 5.579, 14.923], [9.454, 4.257, 13.554], [1.749, 1.94, 16.245], [9.52, 8.49, 19.44], [7.901, 1.039, 17.435], [1.348, 0.006, 18.312], [8.265, 2.371, 18.898], [4.039, 1.311, 17.144], [4.32, 9.501, 18.551], [2.772, 7.442, 17.366], [8.936, 8.851, 11.479], [7.618, 2.394, 14.009], [7.014, 2.531, 16.559], [5.159, 10.358, 16.951], [7.031, 10.234, 16.376], [7.768, 5.547, 15.709], [4.281, 7.061, 16.062]]}, "structure_after_r2SCAN": {"cell_angstrom": [10.5, 10.5, 30.0], "elements": "O O Si O O O O Si Si O O Si O O O Si O O Si Si Si O O Si O O O Si O O Si Si O O O O O Si Si O O O Si Si O O Si O O Si O O O O O O O O O Si O Si Si O O O O Si Si O O Si O Hf O Hf O Hf Hf O O Hf Hf O O O O Hf O O O O O O O Hf O Hf O Hf O Hf O O Hf O O Hf O O O Hf O Hf O O O O O Hf O O O Hf O O O O Hf Hf O Hf Hf Hf O O O Hf O O O O O Hf O O O O O Ta Ta O Sc Ta O O Ta Ta O O O O O O O O Ta O O Sc", "tags": "01110100010100111001001000001100110001001010111011101010000110101111011111221112112122221122211211111212211122222222111112111212122112122221122211111111111111111111111111", "positions_angstrom": [[2.293, 9.936, 7.468], [7.535, 0.637, 10.452], [5.993, 5.87, 12.596], [2.911, 5.595, 10.819], [10.026, 10.475, 7.674], [9.355, 7.036, 13.256], [7.614, 9.796, 6.365], [3.198, 8.731, 6.874], [0.568, 2.601, 8.941], [4.36, 9.024, 12.661], [9.346, 1.275, 5.577], [4.446, 8.932, 11.067], [1.461, 1.271, 8.949], [9.196, 4.045, 5.708], [5.044, 2.778, 13.003], [6.389, 6.616, 10.012], [9.916, 9.89, 15.376], [6.15, 9.936, 8.52], [1.002, 10.329, 8.368], [8.102, 3.559, 12.908], [3.392, 6.002, 7.75], [3.493, 7.612, 8.027], [6.946, 4.678, 13.12], [0.441, 7.893, 6.074], [5.853, 1.203, 6.559], [0.282, 7.858, 7.715], [1.754, 5.787, 7.817], [6.083, 5.442, 7.016], [6.855, 7.256, 12.767], [4.843, 10.472, 10.575], [0.398, 6.431, 8.526], [9.341, 2.633, 6.497], [7.954, 6.698, 10.565], [3.551, 3.026, 10.868], [2.081, 8.043, 5.802], [0.166, 2.857, 7.399], [4.703, 9.292, 6.392], [2.954, 4.221, 9.979], [6.062, 10.117, 6.904], [10.09, 9.16, 5.492], [2.737, 4.071, 13.11], [6.029, 2.026, 9.019], [2.961, 5.627, 13.462], [9.2, 10.286, 6.268], [0.549, 9.597, 9.809], [1.426, 3.804, 9.581], [10.302, 9.732, 11.252], [9.614, 5.577, 7.93], [9.823, 0.753, 11.595], [3.499, 2.731, 12.486], [9.65, 2.348, 9.63], [6.267, 6.156, 8.459], [4.586, 6.036, 13.416], [4.55, 5.86, 6.549], [2.978, 8.251, 10.655], [10.116, 6.56, 5.562], [7.469, 5.895, 6.242], [5.995, 3.833, 7.02], [8.076, 2.392, 7.477], [6.099, 0.539, 9.703], [5.583, 7.995, 10.342], [9.087, 5.544, 6.353], [8.764, 1.653, 10.764], [3.85, 4.76, 8.72], [0.761, 9.219, 12.445], [1.954, 6.74, 12.695], [5.7, 5.54, 11.033], [2.082, 6.957, 11.043], [6.465, 2.39, 7.502], [8.15, 2.986, 11.435], [0.715, 6.755, 10.107], [8.324, 7.45, 12.014], [2.698, 4.396, 17.112], [8.009, 0.834, 20.288], [4.829, 0.34, 22.32], [8.321, 1.602, 23.899], [10.328, 4.391, 16.18], [1.366, 5.464, 20.275], [0.304, 8.572, 14.26], [6.567, 2.753, 24.328], [4.532, 8.862, 15.629], [2.554, 8.526, 18.777], [10.068, 4.188, 22.796], [0.492, 7.906, 18.051], [4.829, 5.59, 22.314], [10.074, 0.311, 24.273], [1.318, 0.345, 22.315], [4.823, 6.849, 23.896], [10.132, 6.813, 20.442], [5.314, 3.938, 15.5], [10.077, 8.003, 24.326], [8.325, 8.318, 22.512], [4.826, 8.317, 22.507], [1.242, 2.464, 18.822], [6.196, 1.812, 20.555], [4.822, 1.602, 23.899], [9.865, 1.542, 16.898], [3.044, 2.618, 17.769], [6.616, 4.514, 20.643], [4.953, 3.415, 20.228], [2.911, 1.33, 12.97], [1.319, 1.602, 23.898], [8.265, 4.66, 18.299], [1.318, 3.069, 22.506], [1.321, 6.853, 23.892], [2.986, 9.774, 20.53], [5.674, 6.224, 17.105], [9.956, 3.388, 18.229], [6.578, 0.312, 24.27], [4.821, 3.064, 22.504], [3.071, 5.56, 24.258], [10.074, 9.44, 22.799], [8.317, 5.595, 22.315], [3.07, 4.183, 22.794], [8.319, 3.068, 22.508], [1.313, 5.593, 22.312], [2.662, 5.967, 14.999], [3.644, 1.763, 19.701], [2.46, 7.026, 19.959], [6.493, 4.502, 17.111], [3.047, 4.262, 20.647], [3.072, 8.0, 24.324], [1.877, 9.605, 15.129], [4.94, 0.128, 20.065], [10.445, 9.479, 20.578], [6.572, 5.56, 24.272], [6.339, 0.476, 18.372], [6.572, 8.002, 24.329], [1.479, 5.9, 16.813], [6.577, 9.435, 22.802], [8.329, 0.344, 22.317], [1.191, 0.801, 20.202], [8.367, 5.566, 20.154], [6.57, 4.187, 22.798], [6.653, 9.737, 20.712], [10.069, 2.754, 24.326], [3.072, 0.311, 24.266], [8.323, 6.85, 23.9], [3.07, 2.752, 24.324], [8.024, 7.326, 19.221], [9.971, 4.267, 20.539], [1.324, 8.32, 22.502], [10.068, 5.561, 24.268], [3.075, 9.436, 22.799], [0.172, 6.889, 15.427], [5.025, 3.602, 18.281], [0.576, 5.151, 18.448], [8.776, 10.055, 18.645], [5.196, 0.727, 14.825], [5.965, 2.43, 14.633], [0.869, 0.33, 16.41], [9.957, 1.475, 20.548], [3.594, 10.23, 13.968], [9.458, 5.437, 14.866], [9.495, 4.228, 13.39], [1.878, 1.784, 16.106], [9.641, 8.293, 19.283], [8.016, 0.862, 17.257], [1.464, -0.154, 18.195], [8.305, 2.175, 18.746], [4.154, 1.142, 16.992], [4.433, 9.319, 18.391], [2.903, 7.284, 17.214], [8.924, 8.845, 11.458], [7.702, 2.324, 13.862], [7.106, 2.355, 16.392], [5.263, 10.184, 16.787], [7.125, 10.08, 16.188], [7.844, 5.39, 15.614], [4.367, 6.875, 15.887]]}, "run_times": ["melt and quench of 2 cells with the learned potential PET-MAD, 64 runs (170 atoms): 2,195 to 5,505 s each on 4 vCPUs (AMD EPYC, Intel Xeon).", "r²SCAN relaxation, 126 runs (170 atoms): 146 to 971 s each on 16 vCPUs (AMD EPYC, Intel Xeon).", "HSE06 single point, 4 runs (170 atoms): 446 to 531 s each on 16 vCPUs (AMD EPYC)."]}